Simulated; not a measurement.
{"formula": "La2MoO6", "space_group": "I4_1/acd", "property": "lattice thermal conductivity", "of": {"temperature_K": 300}, "method": {"name": "the phonons' Boltzmann equation with three-phonon, four-phonon and isotope scattering, and wave-like tunnelling between branches, on forces from r²SCAN", "program": "The DFT code, phono3py 4.13 and FourPhonon 1.3, with our own scripts for the force constants", "known_error": "In our test of r²SCAN near 300 K on 44 crystals that are bonded in three dimensions, it lay typically 13% above single crystals' measured values and 50% above polycrystals', and one in ten was off by a factor of 2."}, "notes": ["The crystal is taken as perfectly ordered, and any mixing of its elements on one kind of site, as in a solid solution, would usually lower the conductivity, and greatly if their masses differ widely.", "The conductivity is a mean over directions, for the perfect lattice as it is at 0 K, whether or not that survives to this temperature.", "The force constants were fitted to the forces in 40 randomly displaced supercells, with Born charges found by perturbation theory with r²SCAN.", "The strongest bonds set the cubic forces' share, which says little of a loosely held atom.", "The carriers' medians are weighted by the heat that each mode carries, and that of the free path needn't be the product of the other two. These medians follow whichever modes still carry the heat, so more scattering can raise them.", "Branches are counted from the lowest at each wavevector.", "The phonons' mesh has 150 wavevectors, and a listed mode's share of the heat is that of all its equivalent wavevectors together. The modes nearest Γ also stand for the longer waves that the mesh misses, so their shares, and those of the lowest frequencies, depend on the mesh.", "Tunnelling between branches is in the conductivity, and is left out of the shares of the heat and of the medians. Tunnelling isn't calculated again for any figure in grains, with one isotope or without four-phonon scattering.", "The grains' walls are taken to scatter every phonon.", "Wavevectors q are in the reciprocal axes of the conventional cell.", "The remaining notes are on the crystal's structure and ground state.", "In a wide-gap oxide of Ti, V, Nb, Ta, Mo or W, the gap in r²SCAN is typically 0 to 15% below the measured edge of absorption, by our tests."], "structure": {"origin_choice": 2, "cell": {"a": 5.8, "c": 32.116}, "sites": [["La", "16d", 0, 0.25, 0.0385], ["Mo", "8a", 0, 0.25, 0.375], ["O", "16e", 0.2439, 0, 0.25], ["O", "32g", 0.1667, 0.0816, 0.8398]], "relaxed_in": "r²SCAN", "starting_structure": "a calculated one from the Materials Project"}, "values": {"conductivity_W_per_m_K": 3.1, "conductivity_by_axis_W_per_m_K": {"a": 3.5, "b": 3.5, "c": 2.4}, "isotopically_pure_conductivity_W_per_m_K": 3.1, "conductivity_in_100_nm_grains_W_per_m_K": 2.6, "lattice_thermal_diffusivity_mm2_per_s": 1.4, "isochoric_heat_capacity_MJ_per_m3_K": 2.18, "heat_carriers": {"median_free_path_nm": 11, "median_speed_km_per_s": 2.6, "median_lifetime_ps": 5.1, "percent_of_heat_capacity_that_carries_half_the_heat": 1.6}, "frequency_below_which_heat_is_carried_cm-1": {"50%": 65, "90%": 390}, "percent_of_heat_by_frequency_cm-1": {"0 to 50": 35, "50 to 100": 30, "100 to 150": 6, "150 to 200": 5, "200 to 250": 3, "250 to 300": 3, "300 to 350": 5, "350 to 400": 5, "400 to 450": 2, "450 to 500": 3, "over 500": 4}, "percent_of_heat_by_branch": {"1": 16, "2": 11, "3": 13, "4": 4, "5": 10, "6": 2, "7 to 108": 45}, "modes_that_carry_the_most_heat": [{"branch": 3, "at": "q = (0, 0, 1/3)", "equivalent_wavevectors": 2, "frequency_cm-1": 20, "speed_km_per_s": 5.7, "lifetime_ps": 120, "percent_of_heat": 6.9}, {"branch": 1, "at": "q = (1/5, 0, 1/3)", "equivalent_wavevectors": 8, "frequency_cm-1": 31, "speed_km_per_s": 2.6, "lifetime_ps": 20, "percent_of_heat": 4.6}, {"branch": 5, "at": "q = (1/5, 0, 1/3)", "equivalent_wavevectors": 8, "frequency_cm-1": 59, "speed_km_per_s": 4.0, "lifetime_ps": 7.6, "percent_of_heat": 4.3}, {"branch": 1, "at": "q = (1/5, 0, 0)", "equivalent_wavevectors": 4, "frequency_cm-1": 29, "speed_km_per_s": 2.5, "lifetime_ps": 24, "percent_of_heat": 3.0}, {"branch": 3, "at": "q = (1/5, 0, 0)", "equivalent_wavevectors": 4, "frequency_cm-1": 57, "speed_km_per_s": 4.1, "lifetime_ps": 8.7, "percent_of_heat": 2.9}, {"branch": 1, "at": "q = (1/5, 0, 2/3)", "equivalent_wavevectors": 8, "frequency_cm-1": 36, "speed_km_per_s": 2.7, "lifetime_ps": 14, "percent_of_heat": 2.6}, {"branch": 2, "at": "q = (1/5, 0, 1/3)", "equivalent_wavevectors": 8, "frequency_cm-1": 34, "speed_km_per_s": 2.6, "lifetime_ps": 10, "percent_of_heat": 2.4}, {"branch": 5, "at": "q = (1/5, 0, 2/3)", "equivalent_wavevectors": 8, "frequency_cm-1": 66, "speed_km_per_s": 3.8, "lifetime_ps": 5.5, "percent_of_heat": 2.1}], "heat_capacity_weighted_anharmonic_linewidth_percent_of_frequency": 3.1, "cubic_forces_at_classical_thermal_displacements_percent_of_harmonic": 14, "four_phonon_percent_of_heat_carrying_phonons_scattering": 6, "tunnelling_percent_of_conductivity": 18}, "ground_state": {"method": "r²SCAN", "program": "dft", "energy_above_hull_meV_per_atom": 0, "magnetic_order": "none"}, "notes_on_the_results": {"notes": ["The conductivity would be 6% higher without four-phonon scattering, and 2% higher in the relaxation-time approximation.", "Our own correction for the longest sound waves, which phono3py's mesh samples poorly, has taken 3% off the conductivity.", "A separate calculation of its harmonic spectrum, by frozen waves, found no imaginary mode at its own wavevectors."]}, "run_times": {"this_property": ["Drawing of randomly displaced supercells: 3 s on 4 vCPUs (Intel Xeon).", "r²SCAN single point, 44 runs: from 9 s (108 atoms, 2 k-points) to 50 s (180 atoms, 3 k-points) on 16 vCPUs, summing to 21 min.", "r²SCAN DFPT permittivity and Born charges with their ground state (36 atoms, 25 k-points, 25-point k-mesh for the density and further k-points of its own for the field's response): 27 s on 16 vCPUs (AMD EPYC).", "phono3py and FourPhonon, phonon Boltzmann transport with three-phonon scattering and randomly sampled four-phonon processes, after a fit of force constants to given forces (36 atoms, 150 three-phonon q-points): 5.3 min on 16 vCPUs (Intel Xeon).", "Together these used 7.1 vCPU-hours."]}}